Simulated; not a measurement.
{"formula": "Nb2CAs", "space_group": "P6_3/mmc", "property": "the optical frequencies, with the atoms that move in each", "method": {"name": "lattice dynamics at Γ, starting from the crystal as relaxed in vdW-DF-cx", "program": "VASP 6.6.1", "run_in": "vdW-DF-cx", "as_run": ["VASP calculated the vibrations at Γ from displacements in vdW-DF-cx, for the relaxed crystal."], "in_general": "The harmonic frequencies at the zone centre of the primitive cell are calculated in the ground state's own method and magnetic order, for a metal or an insulator. They leave out the longitudinal shift, anharmonicity and the rest of the zone, so they can't show that a crystal is stable. Against 15 or more crystals' measurements, r²SCAN's and HSE06's highest frequency was typically 2 or 3% off, more if soft. Our DFT code gives the force constants, or VASP the forces on displaced atoms, from which our own scripts take them. The scripts impose the crystal's symmetry and the acoustic sum rule, and find the modes."}, "notes": ["VASP calculated the vibrations at Γ from displacements in vdW-DF-cx, for the relaxed crystal."], "values": {"lowest_optical_vibration_at_Γ_in_cm⁻¹": 115, "highest_vibration_at_Γ_without_the_longitudinal_shift_in_cm⁻¹": 625}, "structure": {"cell": {"a": 3.311, "c": 11.902}, "sites": [["Nb", "4f", "1/3", "2/3", 0.5944], ["C", "2a", 0, 0, 0], ["As", "2c", "1/3", "2/3", 0.25]], "relaxed_in": "vdW-DF-cx", "starting_structure": "a calculated one from the Materials Project"}, "notes_on_the_results": {"notes": ["Optical vibrations at Γ in cm⁻¹, each with the element that has the largest share of its kinetic energy: 115 (×2, 94% Nb), 135 (×2, 68% As), 153 (97% Nb), 191 (62% As), 202 (×2, 100% Nb), 204 (×2, 73% As), 237 (×2, 68% Nb), 261 (71% As), 277 (100% Nb), 295 (62% Nb), 545 (96% C), 547 (97% C), 617 (×2, 94% C), 625 (×2, 94% C).", "Each element's frequency in cm⁻¹, if one of its atoms moved in every primitive cell, all in step, with the other atoms held, as a root mean square over sites and directions: Nb 206, C 582 and As 196. That leaves out the forces between an atom and its own copies, the nearest 3.3 Å away, so an atom that moved alone could be far faster. The root mean square of all the frequencies at Γ, with the three acoustic ones as zero, is 340 cm⁻¹."]}, "run_times": {"this_calculation": ["VASP, vdW-DF-cx forces in one displaced cell for Γ phonons, 5 runs (8 atoms, 1,125 k-points): 3.8 to 11 min each on 16 vCPUs, summing to 37 min."]}}